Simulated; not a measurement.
{"formula": "MnRhSe2", "space_group": "Pmm2", "property": "lattice thermal conductivity", "of": {"temperature_K": 600}, "method": {"name": "the phonons' Boltzmann equation with three-phonon, four-phonon and isotope scattering but none by electrons or spins, and wave-like tunnelling between branches, on forces from r²SCAN+rVV10", "program": "The DFT code, phono3py 4.13 and FourPhonon 1.3, with our own scripts for the force constants", "known_error": "In our tests near 300 K, some in PBEsol, crystals that were too anharmonic for this method or had imaginary modes came out at 0.3 to 4 times the measured value."}, "notes": ["The crystal is taken as perfectly ordered, and any mixing of its elements on one kind of site, as in a solid solution, would usually lower the conductivity, and greatly if their masses differ widely.", "An element's sites are numbered in the order in which the structure lists them.", "The supercells' electrons are smeared by 0.2 eV, which weakens any anomaly that comes from the Fermi surface.", "Wavevectors q are in the reciprocal axes of the conventional cell.", "The remaining notes are on the crystal's structure and ground state.", "Without a U, r²SCAN+rVV10 can turn an insulating sulfide or selenide with moments into a metal, as r²SCAN did GaV₄S₈ in our tests, though most such metals had no gap in HSE06 either.", "r²SCAN+rVV10 can give a metal moments that are too large, or that the real one lacks, and can choose the wrong order."], "caution": "Some of these results are doubtful; see the notes after them.", "structure": {"cell": {"a": 3.805, "b": 3.963, "c": 5.451}, "sites": [["Mn", "1a", 0, 0, 0], ["Rh", "1d", 0.5, 0.5, 0.0181], ["Se", "1b", 0, 0.5, 0.7356], ["Se", "1c", 0.5, 0, 0.2898]], "relaxed_in": "r²SCAN+rVV10", "starting_structure": "a calculated one from the Alexandria database"}, "values": {"conductivity_W_per_m_K": null}, "ground_state": {"method": "r²SCAN+rVV10", "program": "dft", "energy_above_hull_meV_per_atom": 244, "magnetic_order": "antiferromagnetic"}, "notes_on_the_results": {"notes": ["The conductivity isn't settled, since in displacements as large as thermal motion's at 600 K the cubic forces are 35.8% of the harmonic ones, and we trust force constants of the lattice at rest only up to 30%. Its phonons' widths are on average 7.7% of their frequencies. The fitted force constants give no imaginary phonon.", "The solution itself came to 1.15 W/(m K), as a mean over directions. That and the figures below may be far off, and count as no values. In our tests, crystals that were too anharmonic mostly came out at 0.4 to 0.9 times their measured conductivities, but CuI at 4 times. The force constants were fitted to the forces in 140 randomly displaced supercells, without the long-range forces of Born charges, which need a gap.", "By direction, the solution came to 1.63 W/(m K) along a, 1.28 along b and 0.53 along c. Across weak bonds the value is the least sure: in three layered crystals, other random supercells moved it by 11 to 24%, and the ratio of the best direction to the worst by up to 37%.", "The forces are those of the antiferromagnetic state that was calculated, at 0 K. Heat that the spins carry is left out, and so is their scattering of phonons. That scattering would lower the lattice's part, above all where the spins are disordered. In r²SCAN+rVV10 the crystal has no gap, or one of under 0.1 eV. Heat that electrons carry, which is most of a good metal's, is left out, and so is their scattering of phonons. In our test, InAs, InSb and black phosphorus, whose calculated gaps are under 0.1 eV, came within 13% of their measured conductivities. Cu, TiC and θ-TaN came within 15% of the lattice's part in published calculations that have that scattering, but W was 4 times as high. Al was about 2 to 3.5 times as high as published even without it. TiN, HfN, TaC and NbC, which were checked for their high values, were 4 to 9 times as high as published lattice parts.", "The heat capacity is 1.99 MJ/(m³ K). In displacements as large as classical thermal motion's, the cubic forces are 36% of the harmonic ones. The strongest bonds set that figure, which says little of a loosely held atom. Over all the modes, most of which carry little heat, the phonons' widths are on average 7.7% of their frequencies. Four-phonon collisions make 19% of the scattering of those that carry the heat.", "Half of the heat is carried by phonons below 33 cm⁻¹, and nine tenths below 75, in a spectrum that reaches 279. Half is carried by free paths of over 11 nm, in modes that hold 1.5% of the heat capacity. Half is carried by phonons that are faster than 1.8 km/s, and half by those that live longer than 6.2 ps. These medians follow whichever modes still carry the heat, so more scattering can raise them. Those figures are of the mean over directions. In the worst one, half of the heat is carried by modes that hold 0.22% of the heat capacity, and the carriers' velocities have a median component that way of 1.1 km/s, and their lifetimes a median of 12 ps. In the best, those are 0.98%, 1.5 km/s and 5.8 ps.", "By frequency, in steps of 20 cm⁻¹ from zero, the shares of the heat are 23, 39, 21, 8, 3, 1 and 1%, with 4% above 140. By branch, counted from the lowest at each wavevector, the first 6 carry 22, 35, 37, 1, 1 and 2%, and the other 6 together 4%.", "These are the 8 modes with the largest shares of the heat on this mesh of 3,757 wavevectors, each with its number of equivalent wavevectors, its frequency, speed and lifetime, and their joint share: branch 3 at q = (0, 0, 1/13), ×2, 11 cm⁻¹, 2.4 km/s, 110 ps, 2.8%; branch 3 at q = (1/17, 0, 0), ×2, 16 cm⁻¹, 3.0 km/s, 47 ps, 2.2%; branch 3 at q = (1/17, 1/17, 1/13), ×8, 29 cm⁻¹, 3.4 km/s, 11 ps, 1.9%; branch 3 at q = (1/17, 0, 1/13), ×4, 20 cm⁻¹, 2.8 km/s, 27 ps, 1.7%; branch 3 at q = (1/17, 1/17, 0), ×4, 27 cm⁻¹, 3.6 km/s, 10 ps, 1.2%; branch 3 at q = (0, 1/17, 0), ×2, 14 cm⁻¹, 2.8 km/s, 28 ps, 1.1%; branch 2 at q = (2/17, 1/17, 1/13), ×8, 21 cm⁻¹, 2.6 km/s, 13 ps, 1.1%; branch 2 at q = (1/17, 0, 0), ×2, 14 cm⁻¹, 2.6 km/s, 28 ps, 1.0%. The modes nearest Γ also stand for the longer waves that the mesh misses, so their shares, and those of the lowest frequencies, depend on the mesh. The four-phonon rates are sampled at random, so the lifetime and share of a mode that is scattered mostly that way can be far off.", "It would be 24% higher without four-phonon scattering, the same with one isotope of each element, and 4% lower by relaxation times, which treat every collision as resisting the flow. Tunnelling between modes gives 10% of it, or 0.12 W/(m K), which is left out of the shares of the heat above. Our own correction for the longest sound waves, which phono3py's mesh samples poorly, gives 7% of the conductivity. In grains of 100 nm, whose walls scatter every phonon, it is 0.98 W/(m K), or 85% as much. That includes 0.12 W/(m K) of tunnelling, which was calculated again with the walls' scattering added to the modes' widths. Of the heat in those grains, tunnelling aside, half is carried below 37 cm⁻¹ and nine tenths below 80, and the lowest three branches carry 92%. With tunnelling, the conductivity within such a grain is 1.40 W/(m K) along a, 1.13 along b and 0.40 along c. Tunnelling isn't calculated again for the mean values without four-phonon scattering and with one isotope of each element, but is held at 0.12 W/(m K).", "By the fitted force constants, the lowest optical mode at Γ is 98 cm⁻¹, moving the atoms mostly along a, with 82% of its kinetic energy on Se (56% on Se2 and 26% on Se1) and 14% on Rh; and the lowest mode of the waves that double the cell, at q = (0, 0, 1/2), is 29 cm⁻¹, moving the atoms mostly along b, with 50% of its kinetic energy on Se (27% on Se1 and 23% on Se2), 32% on Rh and 18% on Mn. Under 40 cm⁻¹ the fit can be off by tens of cm⁻¹, and can hide a weak instability. A mode can be low because its atoms are heavy, so these shares needn't show which atom is held most loosely.", "At 600 K its phonons are strongly damped. Heat then also shifts their frequencies, which is left out, and can change the value by a third or more.", "Its harmonic spectrum, by frozen waves, leaves it unsettled whether any mode is imaginary.", "The remaining notes are on the crystal's structure and ground state.", "The crystal's relaxation began in space group Pm with 4 atoms in the primitive cell, and ended within 0.03 Å of the higher symmetry of space group Pmm2."]}, "run_times": {"this_property": ["Drawing of randomly displaced supercells: 1 s on 4 vCPUs (AMD EPYC).", "r²SCAN+rVV10 single point, 144 runs (spin-polarised): from 23 s (32 atoms, 24 k-points) to 4.8 min (40 atoms, 4×4×4 k-mesh) on 16 vCPUs, summing to 2.8 h.", "phono3py and FourPhonon, phonon Boltzmann transport with three-phonon scattering and randomly sampled four-phonon processes, after a fit of force constants to given forces (4 atoms, 3,757 three-phonon q-points): 4.8 min on 16 vCPUs (AMD EPYC).", "Together these used 46 vCPU-hours."]}}